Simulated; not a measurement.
{"formula": "Rh4Pt5Cu", "space_group": "P4/mmm", "property": "magnetic moments under pressure", "method": {"name": "r²SCAN, from cells of slightly less and more volume with the shape and atoms relaxed, at 0 K", "program": "dft", "known_error": "In our tests of r²SCAN on three strongly magnetic metals, the net moment's fall with pressure was within 12% of the measured one in two of them, but three times too small in YFe₂, and in 29 crystals whose d ln m/d ln V was 1 or more, another meta-GGA found no magnetic order in half, and typically differed by a factor of two in the rest."}, "notes": ["The values leave out spin–orbit coupling.", "The remaining notes are on the crystal's structure and ground state.", "The magnetic orders were compared without spin–orbit coupling, which is strong on Rh, and can change which is lowest.", "r²SCAN can give a metal moments that are too large, or that the real one lacks, and can choose the wrong order."], "caution": "The crystal's structure or ground state is in some doubt; see the notes after the results.", "structure": {"cell": {"a": 2.739, "c": 19.146}, "sites": [["Rh", "2g", 0, 0, 0.1023], ["Rh", "2g", 0, 0, 0.3041], ["Pt", "1c", 0.5, 0.5, 0], ["Pt", "2h", 0.5, 0.5, 0.2033], ["Pt", "2h", 0.5, 0.5, 0.4055], ["Cu", "1b", 0, 0, 0.5]], "relaxed_in": "r²SCAN", "starting_structure": "a calculated one from the Alexandria database"}, "values": {"log_moment_slope_with_log_volume": 6.91, "hydrostatic_bulk_modulus_GPa": 244}, "ground_state": {"method": "r²SCAN", "program": "dft", "energy_above_hull_meV_per_atom": 22, "magnetic_order": "ferrimagnetic", "kind_of_order_is_decided_in_this_method": false}, "notes_on_the_results": {"notes": ["With 2% less and more volume (steps of 0.02 in ln V), and the shape and atoms relaxed, in the same magnetic order, the pressure changes by +5.15 and −4.60 GPa, which is a bulk modulus of 244 GPa. Each 1% of volume changes a by 0.30% and c by 0.40%.", "The integral of the spin density's size, which is 0.39 μB per atom, changes by −14.38% when squeezed and by +13.28% when stretched, so d ln m/d ln V is 6.91. The net moment changes by +0.068 and −0.074 μB per formula unit.", "The remaining notes are on the crystal's structure and ground state.", "The magnetic order is undecided, since the lowest states are too close to rank with confidence."]}, "run_times": {"this_property": ["r²SCAN relaxation in a fixed cell, 7 runs (10 atoms, 676 k-points, spin-polarised): from 18 s (2 steps) to 65 s (3 steps) on 16 vCPUs, summing to 4.6 min."]}}